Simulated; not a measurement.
{"formula": "PtF5", "space_group": "C2/c", "property": "effective masses", "method": {"name": "r²SCAN+rVV10 without spin–orbit coupling or phonons, as the bare bands' conductivity masses, averaged over each edge's carriers at 300 K", "program": "The DFT code and BoltzTraP2 26.3.1"}, "notes": ["A carrier's mass is the harmonic mean over directions.", "The distance to the next band is the least at one k-point, among the states within 0.1 eV of the edge.", "Spin–orbit coupling on its heavy atoms can change the masses markedly.", "The moments are held in their order, which a real crystal may have lost at 300 K. Another order, even of nearly the same energy, can halve or double a heavy mass.", "Values are capped at 50 mₑ. A heavier mass is only rough, and the interpolation's noise can make it far too light.", "The remaining notes are on the crystal's structure and ground state.", "Without a U, the gap in r²SCAN+rVV10 of a compound with moments on an open d shell can be several times too narrow.", "The magnetic orders were compared without spin–orbit coupling, which is strong on Pt, and can change which is lowest.", "r²SCAN+rVV10 can choose the wrong magnetic order, or give one to a crystal that really has none."], "caution": "Some of these results are doubtful; see the notes after them.", "values": {"electron_mass_mₑ": 37, "electron_masses_by_direction_mₑ": {"along c": 25, "along b": 27, "normal to the bc plane": "over 50"}, "electron_density_of_states_mass_mₑ": 17, "effective_density_of_conduction_states_at_300_K_per_cm3": 1.8e+21, "distance_to_the_next_conduction_band_of_its_spin_eV": 0.0, "hole_mass_mₑ": 7.4, "hole_masses_by_direction_mₑ": {"at 12° from c": 4.6, "at 12° from the normal to the bc plane": 7.0, "along b": 20}, "hole_density_of_states_mass_mₑ": 6.4, "effective_density_of_valence_states_at_300_K_per_cm3": 4.1e+20, "distance_to_the_next_valence_band_of_its_spin_eV": 0.05}, "structure": {"cell": {"a": 9.4, "b": 4.832, "c": 7.105, "beta": 112.1}, "sites": [["Pt", "4a", 0, 0, 0], ["F", "4e", 0, 0.178, 0.25], ["F", "8f", 0.0933, 0.319, 0.9492], ["F", "8f", 0.1943, 0.1494, 0.6447]], "relaxed_in": "r²SCAN+rVV10", "starting_structure": "a calculated one from the Alexandria database"}, "ground_state": {"method": "r²SCAN+rVV10", "program": "dft", "energy_above_hull_meV_per_atom": 15, "magnetic_order": "antiferromagnetic"}, "notes_on_the_results": {"notes": ["Electrons: 25.2 mₑ along c, 27.3 along b and 200 normal to the bc plane, with a harmonic mean of 36.8. Their density-of-states mass, with all bands and valleys, is 17.0 mₑ. At the edge's own wavevector, the next band of its spin lies 0.13 eV higher. Among the states within 0.1 eV of the edge, that vertical distance falls to zero.", "The gap of these bands, 0.57 eV, is well under HSE06's, 2.00, so their edges may be other states than the real ones, or have other shapes.", "The magnetic cell is twice as large as the crystal's primitive cell. That folds the bands, so the next band can be the same one, brought from another wavevector.", "The remaining notes are on the crystal's structure and ground state.", "Another structure of this formula, one from the Materials Project in space group P2_1/c, lies 11 meV per atom below the crystal."], "on_the_method": {"known_error": "We have no test on magnets or on bands as narrow as its electrons' and holes', whose masses depend strongly on the functional, and whose real carriers often hop as small polarons."}}, "run_times": {"this_property": ["r²SCAN+rVV10 single point with band energies, 5 runs (24 atoms, 144 k-points, spin-polarised): from 15 s (bands at 19 k-points) to 86 s (bands at 320 k-points) on 16 vCPUs (AMD EPYC), summing to 4.0 min.", "BoltzTraP2, band interpolation and Boltzmann transport (24 atoms, 22 bands, 300 irreducible k-points): 9 s on 4 vCPUs (AMD EPYC).", "Together these used 64 vCPU-minutes."]}}